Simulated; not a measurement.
{"material": "R-3m Sb(0001) on Pm-3n Nb₃Pt(111)", "family": "joints between two conductors", "design": {"substrate": "Nb3Pt", "film": "Sb", "fit": 1}, "method": "One abrupt interface between two stoichiometric slabs in vacuum, at 0 K, with the film strained to the substrate. Indices are on the axes of each space group's standard setting. Each crystal was relaxed beforehand in r²SCAN+rVV10 in VASP. The learned potential PET-MAD ranked its faces and endings, and with D3 chose the arrangement, and but for magnetic metals and some other magnets set the film's thinning and inner displacements and each slab's far face, which DFT holds as they are. r²SCAN+rVV10 in our DFT code (PAW, 480 eV, dipole correction) relaxed up to 6 Å on each side of the interface, and the same atoms of each slab alone, for up to three pairs of endings. The values are those of the pair with the highest work of separation less the cost of its two cuts, which is the potential's less what the bare slabs gain in DFT.", "check_against_measurements": {"summary": "The works were compared with published values for 30 pairs. The 6 pairs of solid elements, whose values rest on estimated surface energies, were 0.27 J/m² off (root mean square), but the 24 of a metal on a carbide, nitride or boride, mostly measured as liquid drops and then raised by 28% (the median by which the solid metals' calculated surface energies exceed their liquids' measured surface tensions), were 1.3 J/m² too high on average, and their differences hardly beat predicting none (1.15 against 1.26 J/m²). The work functions of 41 faces, nearly all of elements, were 0.31 eV off, and 0.11 eV too low on average. Works between other compounds, and the distance, are unchecked. About a fifth of the library was added after this comparison: most of its magnets, ordered alloys and semimetals, every crystal of over 24 atoms, and those with Pr, Nd or a noble gas.", "properties": {"work of separation": {"bar": "missed, with an error in a change of 1.18 J/m², against a bar of 0.45 and 1.44 for predicting no change", "least_change_taken_as_resolved": "1.45 J/m²"}, "contact potential": {"bar": "missed, with an error in a change of 0.41 eV, against a bar of 0.30 and 0.82 for predicting no change", "least_change_taken_as_resolved": "0.45 eV"}}}, "warnings": ["Nothing tests how far the two crystals would react in time, or whether this interface could be grown. Other faces, endings or oxygen contents can give very different values."], "caution": "Some of these results are doubtful; see the notes after them.", "substrate": {"formula": "Nb3Pt", "space_group": "Pm-3n", "lattice_lengths_A": [5.159, 5.159, 5.159], "face": "(111)", "cells_in_the_ending": 1, "outer_planes_before_relaxing": "Nb₃, Pt at 0.7 Å, Nb₃ at 1.5 Å, Pt at 2.2 Å", "on_the_relaxed_bare_face": "each element's outermost atom lies at a depth of 0.0 Å for Nb and 0.6 Å for Pt", "bare_work_function_eV": 3.91}, "film": {"formula": "Sb", "space_group": "R-3m", "lattice_lengths_A": [4.33, 4.33, 11.337], "face": "(0001)", "cells_in_the_ending": 1, "outer_planes_before_relaxing": "Sb, Sb at 1.5 Å", "note": "The lattice lengths are the unstrained crystal's, and the bare levels the strained film's.", "bare_work_function_eV": 4.06}, "fit": "3 cells of Sb(0001) on 1 of Nb₃Pt(111), with [10-10] along [10-1], in 46.1 Å² and 56 atoms; the film is strained by −2.7% and −2.7% in the plane and +3.6% along its normal", "values": {"work_of_separation_J_per_m2": 2.45, "shortest_distance_across_A": 2.85, "contact_potential_eV": 0.15}, "standard_errors": {}, "definitions": {"work_of_separation_J_per_m2": "The energy to part the interface into two relaxed slabs, with the film still strained.", "shortest_distance_across_A": "The shortest distance between an atom of the substrate and one of the film.", "contact_potential_eV": "The film's work function less the substrate's, on the bare faces that join."}, "search": ["the learned potential PET-MAD, with D3's dispersion, relaxed 32 placings of 2 pairs of endings, and has a work of separation of 2.83 J/m² for this one", "Nb₃Pt ends, before relaxing and in one cell of its face, in Nb₃, Pt at 0.7 Å, Nb₃ at 1.5 Å, Pt at 2.2 Å", "Sb ends, before relaxing and in one cell of its face, in Sb, Sb at 1.5 Å"], "other_endings": ["in the same DFT with Nb₃Pt ending in Pt, Nb₃ at 0.7 Å, Pt at 1.5 Å, Nb₃ at 2.2 Å, which ranks 0.16 J/m² behind: contact potential +0.05 eV and work of separation 2.32 J/m², with a bare work function of 4.01 eV for Nb₃Pt and Sb–Pt nearest across (its joined cell's furthest atom, of Sb, moved 0.98 Å)"], "bonding": "shortest distance across 2.85 Å (Sb–Nb, the film's atom first); contacts within 1.17 times their covalent radii and 0.7 Å of both atoms' shortest: Sb–Nb 32.5 per nm² at 2.85–3.13 Å, Sb–Pt 4.3 per nm² at 3.17–3.21 Å", "structure": {"cell_A": [[7.296, 0.0, 0.0], [-3.648, 6.319, 0.0], [0.0, 0.0, 40.32]], "symbols": "Pt Nb Nb Nb Pt Nb Nb Nb Pt Nb Nb Nb Pt Nb Nb Nb Pt Nb Nb Nb Pt Nb Nb Nb Pt Nb Nb Nb Pt Nb Nb Nb Sb Sb Sb Sb Sb Sb Sb Sb Sb Sb Sb Sb Sb Sb Sb Sb Sb Sb Sb Sb Sb Sb Sb Sb", "substrate_atoms": 32, "positions_from_the_learned_potential_A": [[-0.01, 4.21, 7.4], [2.9, 4.7, 7.88], [1.77, 0.17, 7.88], [6.26, 1.46, 7.87], [3.65, 2.11, 8.6], [1.02, 5.79, 9.25], [-1.88, 4.31, 9.25], [0.85, 2.54, 9.25], [0.0, 0.0, 10.13], [2.77, 0.5, 10.73], [5.48, 2.15, 10.73], [2.69, 3.68, 10.73], [-0.0, 4.21, 11.47], [0.92, 1.59, 12.24], [5.45, 0.0, 12.24], [4.56, 4.72, 12.24], [3.65, 2.11, 12.94], [-0.92, 2.62, 13.69], [1.83, 4.21, 13.69], [-0.92, 5.8, 13.69], [3.65, 6.32, 14.39], [4.59, 3.7, 15.21], [1.8, 2.12, 15.19], [4.56, 0.5, 15.2], [0.0, 4.22, 15.87], [2.75, 4.81, 16.65], [-1.89, 6.3, 16.64], [-0.86, 1.54, 16.64], [3.65, 2.1, 17.26], [0.74, 5.79, 18.15], [-1.75, 4.07, 18.14], [1.0, 2.77, 18.13], [3.67, 2.1, 32.92], [-1.19, 6.31, 31.36], [1.23, 2.1, 28.95], [-3.63, 6.31, 27.39], [-1.19, 6.31, 25.06], [1.27, 2.09, 23.45], [3.67, 2.09, 21.32], [1.99, 0.47, 19.46], [0.02, 4.21, 32.92], [-1.19, 2.1, 31.36], [-2.41, 4.2, 28.95], [3.67, 2.1, 27.39], [-1.19, 2.1, 25.06], [4.86, 4.18, 23.46], [-0.0, 4.19, 20.51], [5.93, 1.49, 19.46], [-3.63, 6.31, 32.92], [2.45, 4.21, 31.36], [1.23, 6.31, 28.95], [0.02, 4.21, 27.39], [2.45, 4.21, 25.06], [4.87, 0.03, 23.45], [-3.63, 6.31, 21.57], [3.05, 4.36, 19.47]], "relaxed_positions_A": [[-0.01, 4.21, 7.4], [2.9, 4.7, 7.88], [1.77, 0.17, 7.88], [6.26, 1.46, 7.87], [3.65, 2.11, 8.6], [1.02, 5.79, 9.25], [-1.88, 4.31, 9.25], [0.85, 2.54, 9.25], [0.0, 0.0, 10.13], [2.77, 0.5, 10.73], [5.48, 2.15, 10.73], [2.69, 3.68, 10.73], [-0.0, 4.21, 11.47], [0.92, 1.59, 12.24], [5.45, 0.0, 12.24], [4.56, 4.72, 12.24], [3.65, 2.11, 12.94], [-0.93, 2.59, 13.71], [1.87, 4.22, 13.72], [-0.94, 5.83, 13.71], [3.65, 6.33, 14.4], [4.58, 3.71, 15.21], [1.8, 2.12, 15.22], [4.57, 0.49, 15.23], [-0.0, 4.21, 15.85], [2.76, 4.81, 16.71], [-1.9, 6.31, 16.69], [-0.87, 1.53, 16.71], [3.66, 2.11, 17.23], [0.77, 5.82, 18.15], [-1.76, 4.11, 18.13], [1.0, 2.74, 18.13], [3.66, 2.05, 33.05], [-1.2, 6.27, 31.49], [1.23, 2.05, 29.07], [-3.63, 6.27, 27.52], [-1.2, 6.27, 25.18], [1.26, 2.03, 23.56], [3.67, 2.05, 21.63], [2.09, 0.53, 19.54], [0.02, 4.16, 33.05], [-1.2, 2.05, 31.49], [-2.42, 4.16, 29.07], [3.67, 2.05, 27.52], [-1.2, 2.05, 25.18], [4.84, 4.15, 23.55], [0.04, 4.2, 20.53], [5.83, 1.58, 19.56], [-3.63, 6.27, 33.05], [2.45, 4.16, 31.49], [1.23, 6.26, 29.07], [0.02, 4.16, 27.52], [2.45, 4.16, 25.18], [4.89, -0.01, 23.55], [-3.63, 6.27, 21.58], [3.05, 4.19, 19.54]], "largest_force_eV_per_A": 0.046}, "notes_on_the_results": {"warnings": ["Sb has few states at its Fermi level, which its faces, strain or doping can therefore move, and it's calculated without spin–orbit coupling."]}, "run_times": ["structure search with the learned potential PET-MAD and D3 (56 atoms): 130 s on 16 vCPUs (AMD EPYC).", "r²SCAN+rVV10 relaxation of a slab in our DFT code, 5 runs (24 to 56 atoms): 39 to 311 s each on 16 vCPUs (Intel Xeon).", "r²SCAN+rVV10 single point of a slab in our DFT code, 2 runs (56 atoms): 132 to 309 s each on 60 vCPUs (AMD EPYC, Intel Xeon).", "r²SCAN+rVV10 single point of a slab in our DFT code, 3 runs (24 to 32 atoms): 218 to 239 s each on 16 vCPUs (Intel Xeon)."]}